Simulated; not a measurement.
{"formula": "ZrCo4Au", "space_group": "F-43m", "property": "magnetocrystalline anisotropy and orbital moments", "method": {"name": "r²SCAN with spin–orbit coupling, by second variation with a local stand-in for r²SCAN's exchange–correlation kernel in the spins' response", "program": "dft", "known_error": "We haven't tested its orbital moments against measurements."}, "notes": ["Orbital moments are means over a site's atoms, within atomic spheres, in second variation, and positive where parallel to the atom's spin.", "The finest k-mesh has 512 points, with 56 empty bands and a smearing of 0.1 eV.", "The remaining notes are on the crystal's structure and ground state.", "r²SCAN puts the magnetic metals Cr, Fe and Co too low in energy beside many of their compounds, so one that has been made can seem unstable, most of all where that element is among its competing phases.", "r²SCAN can give a metal moments that are too large, or that the real one lacks, and can choose the wrong order."], "structure": {"cell": {"a": 6.857}, "sites": [["Zr", "4a", 0, 0, 0], ["Co", "16e", 0.6258, 0.6258, 0.6258], ["Au", "4c", 0.25, 0.25, 0.25]], "relaxed_in": "r²SCAN", "starting_structure": "a calculated one from the Alexandria database"}, "values": {"anisotropy_constant_MJ_per_m3": null, "spin_magnetisation_T": 0.89, "orbital_moments_μB": {"spins along a": {"Zr": -0.013, "Co": 0.08, "Au": -0.006}}}, "ground_state": {"method": "r²SCAN", "program": "dft", "energy_above_hull_meV_per_atom": 46, "magnetic_order": "ferromagnetic"}, "notes_on_the_results": {"notes": ["Spin–orbit coupling is added to the collinear state by second variation. In r²SCAN the spin moments within atomic spheres are Zr −0.41, Co 1.83 μB.", "The crystal and its order are cubic, so to second order in the coupling no direction is favoured. The fourth-order constant that is left isn't calculated. In a metal it is usually some hundredths of a MJ/m³, but can be much more where an atom has a large orbital moment."]}, "run_times": {"this_property": ["r²SCAN single point with force-theorem magnetic anisotropy (6 atoms, 8×8×8 k-mesh, spin-polarised): 52 s on 4 vCPUs (AMD EPYC)."]}}